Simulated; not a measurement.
{"formula": "Na2Sc2TcO6", "space_group": "C2/m", "property": "altermagnetism and spin splitting", "method": {"name": "r²SCAN", "program": "dft", "known_error": "Its classing of a given order agreed with a second analysis for all 137 antiferromagnets in our tests, so it is as sure as the calculated order and structure."}, "notes": ["The remaining notes are on the crystal's structure and ground state.", "r²SCAN can choose the wrong magnetic order, or give one to a crystal that really has none."], "caution": "The crystal's structure or ground state is in some doubt; see the notes after the results.", "values": {"is_altermagnet": false, "largest_spin_moment_within_a_sphere_μB": 1.72}, "structure": {"cell": {"a": 5.413, "b": 9.305, "c": 5.752, "beta": 107.73}, "sites": [["Na", "4g", 0, 0.1654, 0], ["Sc", "4h", 0, 0.3353, 0.5], ["Tc", "2c", 0, 0, 0.5], ["O", "4i", 0.2542, 0, 0.3046], ["O", "8j", 0.2212, 0.165, 0.6945]], "relaxed_in": "r²SCAN", "starting_structure": "a calculated one from the Alexandria database"}, "ground_state": {"method": "r²SCAN", "program": "dft", "energy_above_hull_meV_per_atom": 37, "magnetic_order": "antiferromagnetic"}, "notes_on_the_results": {"notes": ["In the calculated order, spins are parallel out to 5.41 Å, and opposed in all of the Tc–Tc pairs at 5.75 Å and in all at 6.59 Å. The real crystal's pattern can be another.", "It isn't an altermagnet, since a translation takes one spin's atoms to the other's, which makes the two spins' bands the same at every k-point. None of the orders that were searched is one.", "The remaining notes are on the crystal's structure and ground state.", "Without a U, the gap in r²SCAN of a compound with moments on an open d shell can be several times too narrow."]}}